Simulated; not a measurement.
{"formula": "NiRuF6", "space_group": "R-3", "property": "orbital make-up of the electronic states", "method": {"name": "r²SCAN+U (U = 2.4 eV on Ni), with Löwdin's projections of the states", "program": "our DFT code", "known_error": "In our tests on eleven compounds of Cr to Ni, VASP's U, which acts on other orbitals than our DFT code's, gave the d states 1 to 9 points more of the valence edge, in one made the lowest empty state another band's, and moved the d states' centre up by up to 0.4 eV and the anion's p down by up to 0.6 in the five where those were compared, while another choice of orbitals often changes a share by 10 to 60% of itself."}, "notes": ["Our DFT code projects the states on free atoms' orbitals, made orthogonal by Löwdin's method, and our own script averages over energy, so counts and shares are approximate.", "A shell's centre is the mean energy of the middle 80% of its filled states, over all its element's atoms, and its marks are the means around their 10% and 90% points. Its count includes its share of the bonds, so a formally empty shell has one too.", "What a shell has below the lowest energy that is counted, as in the 2s bands of N, O and F, is left out, so its count can be short.", "Energies are from the valence-band top, and states are counted down to −12 eV. A shell may have gaps between its marks, so its centre is a mean and needn't be a level. Weight in a distant band can pull a mark far out, and the centre too.", "The U lowers the filled states of the shell that it acts on and raises the empty ones, so these figures depend on its size.", "The shares of the highest filled and the lowest empty state are means over any states that are degenerate with them. Those within 0.3 eV can differ, since a flatter band nearby can outweigh that state.", "The rest of the states lies in shells that aren't named, such as most elements' outer s, or in no orbital, as between the atoms. Most metals' empty p shells aren't projected on, so their neighbours' counts and shares take in part of that weight.", "The remaining notes are on the crystal's structure and ground state.", "r²SCAN+U can choose the wrong magnetic order, or give one to a crystal that really has none."], "caution": "The crystal's structure or ground state is in some doubt; see the notes after the results.", "values": {"filled_shells": {"Ni 3d": {"electrons_per_atom": 8.1, "centre_eV": -3.5, "lower_mark_eV": -6.6, "upper_mark_eV": -2.2}, "Ru 4d": {"electrons_per_atom": 5.6, "centre_eV": -3.97, "lower_mark_eV": -7.7, "upper_mark_eV": -0.3}, "F 2p": {"electrons_per_atom": 5.6, "centre_eV": -5.01, "lower_mark_eV": -7.2, "upper_mark_eV": -3.0}}, "shares_within_0.3_eV_of_the_valence_band_top_percent": {"Ru 4d": 71, "F 2p": 25, "Ni 3d": 2, "the rest": 2}, "shares_within_0.3_eV_of_the_conduction_band_bottom_percent": {"Ru 4d": 75, "F 2p": 23, "Ni 3d": 1, "the rest": 2}, "shares_of_the_highest_filled_state_percent": {"Ru 4d": 70, "F 2p": 28, "Ni 3d": 1, "the rest": 2}, "shares_of_the_lowest_empty_state_percent": {"Ru 4d": 76, "F 2p": 21, "the rest": 2}}, "structure": {"cell": {"a": 4.946, "c": 13.698}, "sites": [["Ni", "3a", 0, 0, 0], ["Ru", "3b", 0, 0, 0.5], ["F", "18f", 0.009, 0.3608, 0.2492]], "relaxed_in": "r²SCAN+U (U = 2.4 eV on Ni)", "starting_structure": "a calculated one, made by putting other elements into a structure from the Materials Project or the Crystallography Open Database and relaxing it with the learned potential PET-OMat"}, "ground_state": {"method": "r²SCAN+U", "program": "our DFT code", "energy_above_hull_meV_per_atom": 0, "magnetic_order": "antiferromagnetic"}, "notes_on_the_results": {"notes": ["The remaining notes are on the crystal's structure and ground state.", "In its magnetic order, a distortion strains the crystal by up to 0.8% and shifts atoms by up to 0.02 Å, which is averaged out in the structure that is given.", "The crystal has moments on Ru, which has no U, and in our tests on such compounds the gap in r²SCAN+U was typically a third of HSE06's.", "The ground state leaves out spin–orbit coupling, which is strong on Ru, and can change or remove the moments, and with them the order and any gap."]}, "run_times": {"this_property": ["Our DFT code, r²SCAN+U single point with density of states (16 atoms, 144 k-points, 968-point k-mesh for the density of states, spin-polarised): 54 s on 16 vCPUs (AMD EPYC)."]}}